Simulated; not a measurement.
{"formula": "ThNiSn", "space_group": "F-43m", "property": "Seebeck coefficient against doping and temperature", "of": {"carriers": "holes"}, "method": {"name": "Boltzmann equation at a constant relaxation time, on HSE06's bands with spin–orbit coupling, as our own script fitted them to its levels and r²SCAN's", "program": "The DFT code and BoltzTraP2 26.3.1", "known_error": "In our tests on five undoped semimetals at 300 K, it had the wrong sign in two, and missed the measured coefficients by 8 to 79 μV/K, while it gave another, Fe₂VAl, a false gap of about 1 eV. In later tests with the DFT code on ScAs and WSi₂, whose bands overlap by over 1 eV, it had the right signs, and missed their small coefficients by up to 7 μV/K. In our tests on 16 doped crystals with gaps under 1 eV in r²SCAN, it missed 66 measured coefficients by 20 μV/K in the median, and nine in ten by under 70."}, "notes": ["BoltzTraP2 interpolated the bands from 214 k-points that symmetry leaves distinct, and misses further points near the edges by about 1 meV.", "In an intermetallic compound of a transition metal, HSE06 can make the gap far too wide.", "Each mass is that of one parabolic band with as many holes and the same conductivity or Seebeck coefficient. Those are of the holes alone, and count the undoped crystal's own among them.", "While one sign of carrier conducts, the coefficient depends on how the relaxation time changes with energy, and not on its length. The second set of values has scattering in proportion to the density of states, which in doped crystals missed measurements by more, nearly always falling short, and sometimes had the wrong sign.", "Doping only moves the Fermi level in the static crystal's bands, which is crude at 10²¹ per cm³. Phonon drag and polarons are left out, and whether the crystal can be so doped or so heated isn't calculated.", "The remaining notes are on the crystal's structure and ground state.", "The ground state's two gaps alone don't show whether spin–orbit coupling has inverted the bands.", "In an intermetallic compound, boride, carbide or silicide of a transition metal, the gap in r²SCAN can be too wide as well as too narrow.", "With spin–orbit coupling a gap in r²SCAN is usually too narrow, unless the bands are inverted, so it needn't be nearer the real one than the gap without."], "caution": "Some of these results are doubtful; see the notes after them.", "values": {"net_doping_per_cm3": [1e+18, 1e+19, 1e+20, 1e+21], "seebeck_coefficient_microvolt_per_K": {"300 K": [291, 219, 80, 45], "600 K": [-5, 114, 156, 83], "900 K": [-25, 5, 161, 116]}, "seebeck_coefficient_with_scattering_by_density_of_states_microvolt_per_K": {"300 K": [311, 162, 31, 5], "600 K": [138, 162, 74, -1], "900 K": [71, 82, 94, 10]}, "conductivity_over_relaxation_time_1e18_per_ohm_m_s": {"300 K": [0.15, 1.2, 9.4, 52], "600 K": [1.6, 1.9, 8.3, 50], "900 K": [5.3, 5.3, 8.3, 47]}, "undoped_seebeck_coefficient_microvolt_per_K": {"300 K": -6, "600 K": -21, "900 K": -28}, "undoped_seebeck_coefficient_with_scattering_by_density_of_states_microvolt_per_K": {"300 K": 254, "600 K": 132, "900 K": 70}, "undoped_conductivity_over_relaxation_time_1e18_per_ohm_m_s": {"300 K": 0.091, "600 K": 1.6, "900 K": 5.3}, "undoped_carriers_of_each_sign_per_cm3": {"300 K": 4.1e+17, "600 K": 9e+18, "900 K": 3.6e+19}, "fermi_level_below_the_valence_band_top_eV": {"300 K": [-0.06, 0.01, 0.12, 0.35], "600 K": [-0.06, -0.04, 0.09, 0.33], "900 K": [-0.05, -0.04, 0.04, 0.3]}, "conductivity_mass_in_electron_masses": {"300 K": [0.24, 0.24, 0.3, 0.54], "600 K": [0.3, 0.3, 0.34, 0.57], "900 K": [0.38, 0.39, 0.41, 0.6]}, "seebeck_mass_in_electron_masses": {"300 K": [0.52, 0.53, 0.6, 1.5], "600 K": [0.63, 0.63, 0.72, 1.4], "900 K": [0.84, 0.84, 0.91, 1.4]}, "highest_power_factor_over_relaxation_time_1e10_W_per_m_K2_s": {"300 K": 10, "600 K": 34, "900 K": 62}, "doping_at_that_power_factor_per_cm3": {"300 K": 9e+20, "600 K": 1e+21, "900 K": 1e+21}, "seebeck_coefficient_at_that_power_factor_microvolt_per_K": {"300 K": 46, "600 K": 83, "900 K": 116}, "with_a_coefficient_of_at_least_100_microvolt_per_K": {"highest_power_factor_over_relaxation_time_1e10_W_per_m_K2_s": {"300 K": 6.7, "600 K": 29}, "doping_at_that_power_factor_per_cm3": {"300 K": 3e+19, "600 K": 5e+20}, "seebeck_coefficient_at_that_power_factor_microvolt_per_K": {"300 K": 135, "600 K": 101}}, "gap_of_these_bands_eV": 0.2}, "structure": {"cell": {"a": 6.561}, "sites": [["Th", "4a", 0, 0, 0], ["Ni", "4c", 0.25, 0.25, 0.25], ["Sn", "4b", 0.5, 0.5, 0.5]], "relaxed_in": "r²SCAN", "starting_structure": "a measured one from the Crystallography Open Database"}, "ground_state": {"method": "r²SCAN", "program": "dft", "energy_above_hull_meV_per_atom": 0, "magnetic_order": "none"}, "notes_on_the_results": {"notes": ["The bands are r²SCAN's, corrected by a fit to HSE06's own levels at 57 k-points. Near the edges the fit misses a point that is left out of it by about 2 meV, on average.", "The bands have a gap of 0.20 eV, against a gap of 0.15 eV in r²SCAN with spin–orbit coupling. HSE06 places f bands only roughly, so these results would be unreliable if the narrow f bands of Th lay near a band edge, which this calculation doesn't tell.", "Within 0.3 eV of their top, the valence bands have maxima at X (3 valleys). Valleys with a barrier of under 15 meV between them count as one.", "The undoped crystal's own electrons and holes change the coefficient by 10 μV/K or more up to 10¹⁸ per cm³ at 300 K, up to 10¹⁹ at 600 K and up to 10²⁰ at 900 K, and the second set's often at heavier doping and lower temperature too. Those values, of which some even have their sign reversed, hang on the gap, and on giving electrons and holes the same relaxation time.", "The undoped values hang on the gap, and the coefficient above all on the assumption that electrons and holes have the same relaxation time. At 300, 600 and 900 K the two sets disagree even in its sign, so the bands alone don't settle it.", "The highest power factor is sought among the dopings of 10¹⁷ to 10²¹ per cm³ that give the coefficient the carriers' own sign, and leave the Fermi level within 0.5 eV of the gap. At 600 and 900 K it is still rising at one of those limits. At 300 and 600 K its coefficient is under 100 μV/K in size, so the carriers' own conduction of heat would leave a poor thermoelectric.", "The remaining notes are on the crystal's structure and ground state.", "Learned potentials relaxed some other structures of this formula and put them higher, and DFT didn't calculate them, so one may still be lower."]}, "run_times": {"this_property": ["r²SCAN+SOC single point with band energies, 8 runs (3 atoms, 7×7×7 k-mesh): from 5 s (bands at 2 k-points) to 35 s (bands at 88 k-points) on 4 vCPUs, summing to 1.8 min.", "Gaussian-process model of a hybrid's correction to the bands, 3 runs: 1 to 2 s each on 4 vCPUs (Intel Xeon), summing to 4 s.", "HSE06+SOC single point with band energies, 2 runs (3 atoms, 5×5×5 k-mesh, light settings): 59 s (bands at 20 k-points) and 64 s (bands at 27 k-points) on 16 vCPUs.", "BoltzTraP2, band interpolation and Boltzmann transport (3 atoms, 10 bands, 214 irreducible k-points): 17 s on 4 vCPUs (Intel Xeon).", "BoltzTraP2, band interpolation and search for valleys (3 atoms, 10 bands, 214 irreducible k-points): 18 s on 4 vCPUs (Intel Xeon).", "Together these used 42 vCPU-minutes."]}}